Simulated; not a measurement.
{"series": "Exchange of Me in MCp2Me2 with NH3, in the gas", "what_changes": "the central atom, M", "about": "These values are gathered from the members' own records, and the series may have further members that aren't given here. A pair of members is compared in the methods that have both. The methods disagree on it if two put it in opposite orders, each by more than any stated margin, and it's otherwise too close to tell if one is within that margin. Signs are counted likewise. A percentage is null where the mean size is within the margin. Agreement between methods doesn't show that they're right.", "quantities": [{"quantity": "the reaction's enthalpy at 298 K, in kJ/mol", "methods_and_checks": ["Single points, in Gaussian bases, on PBE0-D3(BJ) structures, with shared vibrational and spin–orbit terms. CCSD(T) is in a triple-zeta basis, with MP2's correction to quadruple zeta. A member may never have been made. The check that follows covers only the members that are marked as within it. On 30 measured exchange enthalpies (nearly all the mean, per ligand, of replacing all of a centre's halides, methyls or hydrides with HF or water), ωB97M-V is off by a mean of 5 kJ/mol (11%), and passes the marks that were set beforehand."], "members": [{"member": "TiCp2Me2", "ωB97M-V": -92.5, "PBE0-D3(BJ)": -95.4, "r²SCAN-D4": -104.6, "ωB97M(2)": -103.0, "CCSD(T)": -102.5}, {"member": "ZrCp2Me2", "ωB97M-V": -105.5, "PBE0-D3(BJ)": -103.9, "r²SCAN-D4": -110.5, "ωB97M(2)": -109.5, "CCSD(T)": -108.8}, {"member": "HfCp2Me2", "ωB97M-V": -105.0, "PBE0-D3(BJ)": -104.0, "r²SCAN-D4": -111.2, "ωB97M(2)": -108.9, "CCSD(T)": -111.5}], "agreement": {"margin": 4.0, "all methods": {"on_each_member's_sign": {"agree": 3, "disagree": 0}, "on_each_pair's_order": {"agree": 2, "disagree": 0, "too_close_to_tell": 1}}, "PBE0-D3(BJ) against ωB97M-V": {"on_each_member's_sign": {"agree": 3, "disagree": 0}, "on_each_pair's_order": {"agree": 2, "disagree": 0, "too_close_to_tell": 1}, "mean_difference": -0.1, "mean_absolute_difference_as_percent_of_the_mean_size": 1.8, "mean_absolute_difference_in_changes_between_members_as_percent_of_their_mean_size": 34.6}, "r²SCAN-D4 against ωB97M-V": {"on_each_member's_sign": {"agree": 3, "disagree": 0}, "on_each_pair's_order": {"agree": 2, "disagree": 0, "too_close_to_tell": 1}, "mean_difference": -7.77, "mean_absolute_difference_as_percent_of_the_mean_size": 7.7, "mean_absolute_difference_in_changes_between_members_as_percent_of_their_mean_size": 54.6}, "ωB97M(2) against ωB97M-V": {"on_each_member's_sign": {"agree": 3, "disagree": 0}, "on_each_pair's_order": {"agree": 2, "disagree": 0, "too_close_to_tell": 1}, "mean_difference": -6.13, "mean_absolute_difference_as_percent_of_the_mean_size": 6.1, "mean_absolute_difference_in_changes_between_members_as_percent_of_their_mean_size": 50.8}, "CCSD(T) against ωB97M-V": {"on_each_member's_sign": {"agree": 3, "disagree": 0}, "on_each_pair's_order": {"agree": 2, "disagree": 0, "too_close_to_tell": 1}, "mean_difference": -6.6, "mean_absolute_difference_as_percent_of_the_mean_size": 6.5, "mean_absolute_difference_in_changes_between_members_as_percent_of_their_mean_size": 51.5}}}, {"quantity": "the saddle point's enthalpy over the separate reactants at 298 K, in kJ/mol", "methods_and_checks": ["Single points, in Gaussian bases, on PBE0-D3(BJ) structures, with shared vibrational and spin–orbit terms. CCSD(T) is in a triple-zeta basis, with MP2's correction to quadruple zeta. A member may never have been made. The check that follows covers only the members that are marked as within it. A check on 9 measured activation energies (of β-hydride elimination from alkyls of B, Al and Ga, and of the decay of SiH4, Si2H6 and GeH4) missed its marks, as only 5 gave a saddle in PBE0. With ωB97M-V added for such saddles, 9 of the same cases give one, and ωB97M-V is off by a mean of 10 kJ/mol (6.3%), and most on Si2H6, whose saddle lies under its products. Its changes between like molecules are 83% off, and too few are clear for a verdict. Any complex of the two reactants isn't calculated here. Where a Lewis acid meets a base such as NH3 or H2O, the barrier from their complex can be higher by 100 kJ/mol or more."], "members": [{"member": "TiCp2Me2", "ωB97M-V": 140.3, "PBE0-D3(BJ)": 123.8, "r²SCAN-D4": 114.3, "ωB97M(2)": 124.3, "CCSD(T)": 125.2}, {"member": "ZrCp2Me2", "ωB97M-V": 71.1, "PBE0-D3(BJ)": 61.9, "r²SCAN-D4": 58.3, "ωB97M(2)": 70.0, "CCSD(T)": 68.4}, {"member": "HfCp2Me2", "ωB97M-V": 81.1, "PBE0-D3(BJ)": 70.8, "r²SCAN-D4": 68.7, "ωB97M(2)": 79.5, "CCSD(T)": 76.9}], "agreement": {"margin": 4.0, "all methods": {"on_each_member's_sign": {"agree": 3, "disagree": 0}, "on_each_pair's_order": {"agree": 3, "disagree": 0}}, "PBE0-D3(BJ) against ωB97M-V": {"on_each_member's_sign": {"agree": 3, "disagree": 0}, "on_each_pair's_order": {"agree": 3, "disagree": 0}, "mean_difference": -12.0, "mean_absolute_difference_as_percent_of_the_mean_size": 12.3, "mean_absolute_difference_in_changes_between_members_as_percent_of_their_mean_size": 10.5}, "r²SCAN-D4 against ωB97M-V": {"on_each_member's_sign": {"agree": 3, "disagree": 0}, "on_each_pair's_order": {"agree": 3, "disagree": 0}, "mean_difference": -17.1, "mean_absolute_difference_as_percent_of_the_mean_size": 17.5, "mean_absolute_difference_in_changes_between_members_as_percent_of_their_mean_size": 19.7}, "ωB97M(2) against ωB97M-V": {"on_each_member's_sign": {"agree": 3, "disagree": 0}, "on_each_pair's_order": {"agree": 3, "disagree": 0}, "mean_difference": -6.23, "mean_absolute_difference_as_percent_of_the_mean_size": 6.4, "mean_absolute_difference_in_changes_between_members_as_percent_of_their_mean_size": 21.5}, "CCSD(T) against ωB97M-V": {"on_each_member's_sign": {"agree": 3, "disagree": 0}, "on_each_pair's_order": {"agree": 3, "disagree": 0}, "mean_difference": -7.33, "mean_absolute_difference_as_percent_of_the_mean_size": 7.5, "mean_absolute_difference_in_changes_between_members_as_percent_of_their_mean_size": 17.9}}}]}